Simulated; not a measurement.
{"formula": "C42H30N2O2", "space_group": "P-1", "property": "orbital make-up of the electronic states", "method": {"name": "r²SCAN+rVV10, with Löwdin's projections of the states", "program": "our DFT code", "known_error": "In our tests on 61 crystals, our DFT code and VASP agreed within 0.05 eV on a centre and 1 point on a share nine times in ten, but another choice of orbitals often changes a share by 10 to 60% of itself, and typically moves a centre by 0.1 eV, or by 0.3 for an early metal's d and 0.7 for a metal's p."}, "notes": ["Our DFT code projects the states on free atoms' orbitals, made orthogonal by Löwdin's method, and our own script averages over energy, so counts and shares are approximate.", "A shell's centre is the mean energy of the middle 80% of its filled states, over all its element's atoms, and its marks are the means around their 10% and 90% points. Its count includes its share of the bonds, so a formally empty shell has one too.", "What a shell has below the lowest energy that is counted, as in the 2s bands of N, O and F, is left out, so its count can be short.", "Energies are from the valence-band top, and states are counted down to −12 eV. A shell may have gaps between its marks, so its centre is a mean and needn't be a level. Weight in a distant band can pull a mark far out, and the centre too.", "The shares of the highest filled and the lowest empty state are means over any states that are degenerate with them. Those within 0.3 eV can differ, since a flatter band nearby can outweigh that state.", "The rest of the states lies in shells that aren't named, such as most elements' outer s, or in no orbital, as between the atoms."], "caution": "The crystal's structure or ground state is in some doubt; see the notes after the results.", "values": {"filled_shells": {"C 2p": {"electrons_per_atom": 2.8, "centre_eV": -4.39, "lower_mark_eV": -9.2, "upper_mark_eV": -0.7}, "H 1s": {"electrons_per_atom": 0.7, "centre_eV": -5.56, "lower_mark_eV": -9.5, "upper_mark_eV": -2.8}, "O 2p": {"electrons_per_atom": 4.7, "centre_eV": -3.78, "lower_mark_eV": -8.2, "upper_mark_eV": -1.1}, "N 2p": {"electrons_per_atom": 3.2, "centre_eV": -4.59, "lower_mark_eV": -8.9, "upper_mark_eV": -0.4}}, "shares_within_0.3_eV_of_the_valence_band_top_percent": {"C 2p": 80, "N 2p": 13, "O 2p": 2, "H 1s": 1, "the rest": 4}, "shares_within_0.3_eV_of_the_conduction_band_bottom_percent": {"N 2p": 51, "C 2p": 44, "O 2p": 1, "H 1s": 1, "the rest": 3}, "shares_of_the_highest_filled_state_percent": {"C 2p": 90, "N 2p": 6, "O 2p": 3, "the rest": 1}, "shares_of_the_lowest_empty_state_percent": {"N 2p": 50, "C 2p": 45, "O 2p": 2, "H 1s": 1, "the rest": 3}}, "structure": {"cell": {"a": 5.758, "b": 9.178, "c": 14.482, "alpha": 71.84, "beta": 88.55, "gamma": 77.9}, "sites": [["C", "2i", 0.017, 0.2813, 0.0332], ["C", "2i", 0.052, 0.6158, 0.6403], ["C", "2i", 0.0606, 0.2997, 0.7601], ["C", "2i", 0.0794, 0.1405, 0.8081], ["C", "2i", 0.0898, 0.3285, 0.4283], ["C", "2i", 0.1085, 0.3224, 0.184], ["C", "2i", 0.1312, 0.6198, 0.8067], ["C", "2i", 0.181, 0.2719, 0.1046], ["C", "2i", 0.2188, 0.5505, 0.7252], ["C", "2i", 0.2225, 0.6607, 0.9572], ["C", "2i", 0.2443, 0.3722, 0.7691], ["C", "2i", 0.2489, 0.0894, 0.5592], ["C", "2i", 0.2578, 0.2449, 0.5066], ["C", "2i", 0.2808, 0.0535, 0.866], ["C", "2i", 0.2965, 0.6127, 0.8774], ["C", "2i", 0.3875, 0.7841, 0.3953], ["C", "2i", 0.3952, 0.9388, 0.3476], ["C", "2i", 0.4199, -0.0017, 0.6311], ["C", "2i", 0.4482, 0.2838, 0.8257], ["C", "2i", 0.4389, 0.3098, 0.5328], ["C", "2i", 0.4659, 0.1253, 0.8743], ["H", "2i", 0.0639, 0.9158, 0.199], ["H", "2i", 0.0749, 0.244, 0.9708], ["H", "2i", 0.0975, 0.6309, 0.2841], ["H", "2i", 0.1073, 0.0404, 0.5413], ["H", "2i", 0.2387, 0.3179, 0.2383], ["H", "2i", 0.2429, 0.7343, 0.381], ["H", "2i", 0.2919, 0.9302, 0.9039], ["H", "2i", 0.2564, 1.0123, 0.294], ["H", "2i", 0.3538, 0.6537, 0.0117], ["H", "2i", 0.3678, 0.2258, 0.0985], ["H", "2i", 0.4127, 0.8769, 0.6683], ["H", "2i", 0.3753, 0.9426, 0.0814], ["H", "2i", 0.407, 0.6603, 0.1688], ["H", "2i", 0.4832, 0.5695, 0.8698], ["H", "2i", 0.5041, 0.5462, 0.6479], ["O", "2i", 0.4446, 0.5886, 0.7004], ["N", "2i", 0.4462, 0.4648, 0.4792]], "relaxed_in": "r²SCAN+rVV10", "starting_structure": "a measured one from the Crystallography Open Database"}, "ground_state": {"method": "r²SCAN+rVV10", "program": "our DFT code", "energy_above_hull_meV_per_atom": 259, "magnetic_order": "none"}, "notes_on_the_results": {"notes": ["The remaining notes are on the crystal's structure and ground state.", "In our tests on crystals of molecules, so narrow a gap in r²SCAN+rVV10 was typically 25 to 40% narrower than HSE06's, which may itself be too narrow."]}, "run_times": {"this_property": ["Our DFT code, r²SCAN+rVV10 single point with density of states (76 atoms, 45 k-points, 280-point k-mesh for the density of states): 11 min on 16 vCPUs (Intel Xeon)."]}}